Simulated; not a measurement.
{"formula": "BaSe3", "space_group": "P-42_1m", "property": "point defect", "of": {"defect": "Sb on Se's site", "site": ["Se", "2c", 0, 0.5, 0.1713]}, "method": {"name": "DD-RSH-CAM supercell at one k-point, with the atoms held where r²SCAN+rVV10 left them after a search in PBEsol, and corrected for its size", "program": "VASP 6.6.1, with our DFT code for the band gap and the permittivities, and pydefect 0.10.1 for the correction", "known_error": "Four deep acceptors' levels were 0.4 to 1.2 eV deeper than measured."}, "notes": ["Charges from +1 to −1 were calculated, in a supercell of 48 atoms whose images lie 10.3 Å apart. There, at one mean-value k-point, away from Γ, VASP relaxed eleven defect structures with PBEsol, and then, with r²SCAN+rVV10, the best at each charge that the defect held. A relaxation stops, often at its first step in the second functional, once it is predicted to gain under 4 meV more in the first or 8 meV in the second, and that gain is counted. One that runs out of steps may have up to 50 meV left. The size correction (after Kumagai and Oba) uses a static permittivity of 12.3 to 13.9 by axis. Of two sites it is on the one that is lowest at a charge of −1, by 1.34 eV in PBEsol. Its other charges were started only there, and on another site its levels may differ.", "VASP then ran DD-RSH-CAM on four of the defect's structures and on the perfect cell, with the atoms held. Those are the states that were stable in r²SCAN or might become so, and the hybrid hasn't tested any other charge. The valence-band top is the perfect cell's highest level, moved by r²SCAN's step from its k-point to the true top, and the gap of 2.1 eV is DD-RSH-CAM's by our DFT code. DD-RSH-CAM's share of exact exchange falls from 100% at short range to 14% at long range, which is the inverse of the crystal's electronic permittivity, and is half way between at 0.4 Å.", "Only the nearest neighbours are listed, so longer bonds may be left out.", "The remaining notes are on the crystal's structure and ground state.", "The gap in r²SCAN+rVV10 is typically 20 to 30% too narrow, by our tests."], "caution": "Some of these results are doubtful; see the notes after them.", "values": {"host_band_gap_eV": 2.15, "stable_charges": [1, 0, -1], "transition_levels": [{"charges": "+1/0", "above_valence_band_eV": 0.68, "below_conduction_band_eV": 1.47}, {"charges": "0/-1", "above_valence_band_eV": 1.11, "below_conduction_band_eV": 1.04}]}, "structure": {"cell": {"a": 7.297, "c": 4.233}, "sites": [["Ba", "2a", 0, 0, 0], ["Se", "2c", 0, 0.5, 0.1713], ["Se", "4e", 0.1917, 0.6917, 0.4848]], "relaxed_in": "r²SCAN+rVV10", "starting_structure": "a measured one from the Crystallography Open Database"}, "ground_state": {"method": "r²SCAN+rVV10", "program": "our DFT code", "energy_above_hull_meV_per_atom": 0, "magnetic_order": "none"}, "notes_on_the_results": {"notes": ["As the Fermi level rises through the gap, the defect's charge goes from +1 to 0, then −1. (+1/0) lies 0.68 eV above the valence-band top and 1.47 eV below the conduction-band bottom. (0/−1) lies 1.11 eV above the valence-band top and 1.04 eV below the conduction-band bottom.", "Counting from the valence-band top, the study from r²SCAN+rVV10's energies, in HSE06's gap of 1.9 eV, has (+1/0) at 0.51 eV; (0/−1) at 0.89 eV. That puts (+1/0) 1.40 eV and (0/−1) 1.02 eV below HSE06's conduction-band bottom.", "At a charge of −1, it has 3 Se at 2.54 to 2.74 Å, where Se had 2 Se at 2.38 Å, and lies 0.3 Å off the site. At a charge of 0, with one unpaired electron and 53% of the atoms' spin on one Sb, it has 2 Se at 2.54 Å, where Se had 2 Se at 2.38 Å. At a charge of +1, it has 3 Se at 2.47 to 2.76 Å, where Se had 2 Se at 2.38 Å, and lies 0.7 Å off the site.", "At a charge of −1, DD-RSH-CAM leaves a force of 0.7 eV/Å, net of any in the perfect cell, on an atom, so that state might gain up to some tenths of an eV by relaxing.", "The remaining notes are on the crystal's structure and ground state.", "Learned potentials relaxed some other structures of this formula and put them higher, and DFT didn't calculate them, so one may still be lower."]}, "run_times": {"this_property": ["Our DFT code, r²SCAN DFPT permittivity and Born charges with their ground state (8 atoms, 90 k-points, further k-points of its own for the field's response): 27 s on 16 vCPUs (AMD EPYC).", "Our DFT code, RPA@r²SCAN dielectric matrix at one q-point with its ground state (8 atoms, 2 k-points, 940 empty bands, 150 eV screening cutoff): 14 s on 16 vCPUs (AMD EPYC).", "Our DFT code, DD-RSH-CAM single point (8 atoms, 64 k-points): 48 s on 16 vCPUs (AMD EPYC).", "Our DFT code, DD-RSH-CAM's screened stand-in single point with band energies (8 atoms, 64 k-points, bands at 1 k-point): 67 s on 16 vCPUs (AMD EPYC).", "Our DFT code, r²SCAN single point, 2 runs (8 atoms): 6 s (48 k-points) and 14 s (160 k-points) on 4 vCPUs (Intel Xeon 6975P-C).", "Our DFT code, r²SCAN single point with band energies, 5 runs (8 atoms): from 6 s (48 k-points, bands at 6 k-points) to 34 s (48 k-points, bands at 47 k-points) on 4 vCPUs, summing to 68 s.", "Our DFT code, HSE06 single point with band energies (8 atoms, 64 k-points, bands at 1 k-point): 53 s on 16 vCPUs (AMD EPYC).", "Our DFT code, r²SCAN DFPT Γ-point phonons, permittivity and Born charges with their ground state (8 atoms, 90 k-points, further k-points of its own for the field's response): 52 s on 16 vCPUs (AMD EPYC).", "pydefect, finite-size charge corrections, 42 runs: 2 to 3 s each on 4 vCPUs, summing to 91 s.", "Its runs, timed or not, include those on the perfect crystal, and the semilocal search for the defect's structures."]}}